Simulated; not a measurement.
{"formula": "Pt2Te3", "space_group": "R-3m", "property": "electron–phonon coupling and superconductivity", "method": {"name": "Harmonic phonons and their coupling to the electrons by linear response in r²SCAN, without spin–orbit coupling, and then the isotropic Eliashberg equations, with an assumed μ* of 0.13, the conventional value (arXiv:cond-mat/9604124), which we take at the phonons' root mean square energy", "program": "dft", "known_error": "In our tests on 39 superconductors it gave 0.3 to 5.5 times the measured transition temperature, and typically 1.3 times, on 20 its λ was typically 1.5 times the value inferred from experiment, and a few metals that hardly superconduct, or don't, got transitions of up to 12 K."}, "notes": ["The mesh of phonons stands for a supercell 20 Å wide. The electrons' smearing of 0.4 eV, with which the phonons were calculated, can hide a weak charge-density wave. For the sums over the Fermi surface, the phonons and their coupling were interpolated onto a much denser mesh.", "Spin–orbit coupling is left out, which may matter with Pt.", "A transition temperature of zero means that none was found down to 0.1 K."], "structure": {"cell": {"a": 4.012, "c": 51.653}, "sites": [["Pt", "6c", 0, 0, 0.0514], ["Pt", "6c", 0, 0, 0.1526], ["Te", "6c", 0, 0, 0.2551], ["Te", "6c", 0, 0, 0.3584], ["Te", "6c", 0, 0, 0.4625]], "relaxed_in": "r²SCAN+rVV10", "starting_structure": "a measured one from the Crystallography Open Database"}, "values": {"electron_phonon_coupling_lambda": 0.26, "lambda_by_the_element_that_moves": {"Pt": 0.12, "Te": 0.14}, "three_lowest_branches_share_of_lambda_percent": 26, "most_strongly_coupled_share_of_the_zone_that_gives_half_of_lambda_percent": 40, "superconducting_temperature_K": 0.0, "superconducting_temperature_at_other_mu_star_K": {"0.10": 0, "0.16": 0}, "superconducting_temperature_anisotropic_K": 0.0, "sommerfeld_coefficient_with_phonon_enhancement_mJ_per_K2_per_mol_of_formula_units": 4.1, "states_of_both_spins_at_fermi_level_per_eV_per_atom": 0.27, "plasma_energy_eV": 3.2, "root_mean_square_fermi_speed_1e6_m_per_s": 0.6, "coupling_weighted_logarithmic_mean_phonon_energy_meV": 10, "coupling_weighted_root_mean_square_phonon_energy_meV": 13, "lambda_times_mean_square_phonon_energy_meV2": 45, "phonon_energy_below_which_half_of_lambda_lies_meV": 11, "highest_phonon_energy_meV": 22}, "ground_state": {"method": "r²SCAN+rVV10", "program": "dft", "energy_above_hull_meV_per_atom": 0, "magnetic_order": "none"}, "notes_on_the_results": {"notes": ["The values aren't for the structure given, but for the one to which it relaxes again in r²SCAN without dispersion forces, where its volume is 3.5% larger and its cell's proportions change by 3%.", "With an eighth of the points on the mesh for the Fermi surface, λ comes out 2% higher. The full mesh's density of states is within 3% of the converged one. There were 2 runs, in which the phonons' mesh, the k-points and the Fermi surface's mesh stood for supercells of the following widths. At 16, 32 and 97 Å, the softest phonons depended much on their interpolation, and λ was 0.27. The run at 20, 40 and 121 Å gave this result. At q = (0, 0, 1.5) and q = (0.5, 0, 0.5) in the reciprocal axes of the cell that is given, where a distortion would double the primitive cell, the phonons are merely interpolated, so an instability there could be missed."]}, "run_times": {"this_property": ["r²SCAN single point (10 atoms, 49 k-points): 6 s on 4 vCPUs (AMD EPYC).", "r²SCAN relaxation, 2 runs (10 atoms): 10 s (196 k-points, 6 steps) and 13 s (400 k-points, 4 steps) on 16 vCPUs (AMD EPYC).", "r²SCAN DFPT electron–phonon coupling with its ground state, Boltzmann resistivity and Eliashberg equations, 2 runs (10 atoms): 4.1 h (128 k-points, 16-point q-mesh, 3,456-point fine k- and q-mesh) and 7.7 h (200 k-points, 25-point q-mesh, 5,400-point fine k- and q-mesh) on 60 vCPUs (Intel Xeon).", "Together these used 706 vCPU-hours."]}}